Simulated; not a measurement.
{"reaction": "[Cu(H₂O)₄]⁺ + C₂H₂N₃⁻ ⇌ [Cu(C₂H₃N₃)(OH)] + 3 H₂O", "what": "Binding of C₂H₂N₃⁻, to give Cu(I) with 1 × 1,2,4-triazole, at a net charge of 0", "ligand": {"name": "1,2,4-triazole", "as_a_neutral_molecule": "C₂H₃N₃", "SMILES_without_its_movable_protons,_and_with_its_donors_numbered": "c1[n:3]c[n-:1][n:2]1"}, "about": "An equilibrium in water at 25 °C and infinite dilution, of the sort that decides what wet etches, cleans and polishes dissolve and keep in solution. A complex here has one central atom, and is given in its lowest form found, with whatever number of bound waters that has. Ions and ligands are crossed to fill series, so many of these species would really precipitate, polymerise or react further, or form too slowly to be seen, and none of that is considered.", "series": ["Binding of C₂H₂N₃⁻, to give M(I) with 1 × 1,2,4-triazole, at a net charge of 0", "Binding of L, with a charge of −1, to give Cu(I) with 1 × L, at a net charge of 0", "Binding of C₂H₂N₃⁻, to give Cu(I) with n × 1,2,4-triazole, at a net charge of +1 − n"], "method": {"solvent": "There are two models of the water, both inside a continuum. The fuller one gives each solute 12 explicit outer waters, beyond any that are bound to its centre. The other has no outer waters. The continuum has no hydrogen bonds, and hydrates small or highly charged ions too weakly, so without outer waters a reaction that neutralises charge is often too favourable by many powers of ten.", "structures": "The learned potential OrbMol-v2, with a cheap continuum and corrections from DFT, searched the number of bound waters, the donors, the protons' places, the shape and the conformation. The lowest forms were then relaxed in B3LYP-D4 by PySCF, in C-PCM water with SMD's radii, with def2-SVP on H to F, def2-TZVP on heavier atoms (less the main groups' f functions), and diffuse functions on N, chalcogens and halogens. They were ranked by their free energy in ωB97M-V, the main method, less 8 kJ/mol for each bound water, which is our estimate of its gain from outer waters. The lowest was given outer waters, as were any close second and any likely form with one or two more bound waters, which may last only among outer ones. The lowest of those was then taken, by that method and the potential's vibrations, or by DFT's own where those were in doubt. It's used in every method. The model with no outer waters uses the form from which that cluster was begun, which needn't be its own lowest. Except under its clusters, a species is described below as it is with no outer waters.", "outer_waters": "The learned potential searched about 250 arrangements of the outer waters on that form, and B3LYP-D4 relaxed the whole of the likeliest cluster in which the solute keeps its protons and ligands. Its vibrations are from one-sided differences of DFT's forces, less the potential's estimate of their anharmonic error. A solute X has the chemical potential of X(H₂O)₁₂, less that of (H₂O)₁₂ at a twelfth of the liquid's concentration. One minimum so stands for the liquid's many arrangements. Bound waters may come off as it relaxes, which leaves more than 12 outer ones, and those further ones are subtracted at water's own chemical potential. The solute's conformation isn't searched again among the waters, so it may keep an inner hydrogen bond that they would really open. A free ligand, or an ion with only water's ligands, usually has the mean of two or three independent searches. Any CCSD(T) value with outer waters is ωB97M-V's, plus what CCSD(T) changes in the reaction without them, in which each proton is for this counted as H₃O⁺ less H₂O. There is none if a species has another form among the waters.", "free_energies": "All methods share the terms for nuclear motion: a rigid rotor with B3LYP-D4's unscaled harmonic vibrations, from differences of its forces, with Grimme's free-rotor entropy for modes under about 100 cm⁻¹. Small imaginary wavenumbers, which waters' nearly free turns often give, count as real. The terms include the spin's multiplicity and the symmetry number, which for a complex and its clusters is that of its donors on the nearest ideal polyhedron, halved if it's chiral and its ligand isn't. A linear complex has the whole molecule's, if that is larger. Other forms, conformers and orbital degeneracy aren't counted. Solutes are at 1 mol/L, and water is the pure liquid.", "energies": "Final energies are single points by PySCF, in the def2-TZVPD basis with density fitting, in SMD's continuum of water at 25 °C, with SMD18's radii for Br and I and at least 2 Å for each metal. Elements past Kr have def2's scalar-relativistic core potentials, and there is no other relativity, no spin–orbit coupling and no counterpoise correction. The second continuum is C-PCM, with 1.2 times the van der Waals radii (1.32 Å for H, and at least 2.4 Å for metals) and no surface tensions. The values in a vacuum are on the same structures. There most ions with two or more negative charges don't bind their last electrons, which only the basis holds in. CCSD(T) is a composite estimate of its basis limit in a vacuum, with ωB97M-V's solvation energy added: Hartree–Fock in quadruple zeta, MP2's correlation extrapolated from triple and quadruple zeta (both by PySCF), and Psi4's DLPNO-CCSD(T) less its local MP2 in triple zeta, with its normal cut-offs, but for a tight one on pairs and looser ones on triples. The bases are jun-cc-pV(n+d)Z for H, B to F and Al to Cl, cc-pwCVnZ for the d block, and aug-cc-pwCVnZ less its highest diffuse shell for the heavier p block, with core potentials from Cu on. The d block's outer cores and the heavier p block's d shells are correlated, and other cores are frozen. On 14 small reactions of ours, the local approximation was 0.014 eV (0.6% of their mean size) from canonical CCSD(T) on average, and at most 0.04 eV (3%), and bound every complex a little too weakly.", "water": "With outer waters, a water molecule's chemical potential is the step from (H₂O)₁₂ to (H₂O)₁₃, by the means of about 16 searches of each. Without them, it's that of one molecule in the continuum, at 55.34 mol/L.", "properties": "Charges, spins and Wiberg's bond orders are of ωB97M-V's orbitals in SMD, in intrinsic atomic orbitals that are built on the free atoms' Hartree–Fock orbitals. The frontier levels are that calculation's too, where the lowest empty one is often a diffuse state, and the dipole is about the centre of mass.", "tests": "Of 464 species that were searched again with twice the starts, 13 came out over 14 kJ/mol lower with outer waters, which is 2.5 powers of ten in a constant, and 13 as much higher. The largest fall was 25 kJ/mol. Of 925 searches of outer waters on ions that had several, 1 ended over 25 kJ/mol above their middle one, or the lower of two. Such a stray is left out, but wouldn't be noticed in a complex with a ligand, which nearly always has only one. In 189 reactions with no outer waters, ωB97M-V/def2-QZVPPD was 2.9 kJ/mol from the main method on average (4.2% of their free energies' mean size). In 189 reactions with no outer waters, ωB97M-V by Psi4 was 0.9 kJ/mol from the main method on average (1.3% of their free energies' mean size).", "runs": "The runs below include those on rival forms, whose warnings needn't apply to the forms that are used."}, "results": [{"model": "with 12 outer waters", "equation": "[Cu(H₂O)₄]⁺ + C₂H₂N₃⁻ ⇌ [Cu(C₂H₃N₃)(OH)] + 3 H₂O", "known_error": "Against 553 binding constants that were measured, or follow from measured constants, ωB97M-V's values with 12 outer waters were 2.5 powers of ten off on average (50% of their mean size), with a mean error of +1.8. The other methods' average misses were: PBE0-D3(BJ) 3.3, r²SCAN-D4 2.9, CCSD(T) 2.5 (on 131). Between like-charged cases that differ only in the ion or the ligand, the 2741 changes were off by 67% of their measured mean size, and 92% of the 1754 of a power of ten or more had the right sign. Within one oxidation state, the 2708 changes were off by 67% of their measured mean size, and 92% of the 1736 of a power of ten or more had the right sign. The check of ωB97M-V, whose marks were 2 powers of ten, 50% and 85%, was missed. For the 270 with a ligand that we class, like this one, as binding by one donor, the mean error was +0.3, with a standard deviation of 1.9. For the 47 with this case's charges, the mean error was +0.0, with a standard deviation of 2.1. For the 5 with this ion, the mean error was −1.1, with a standard deviation of 1.3. Too few have this ligand to give an error for those.", "scatter": "Independent searches of one solute's outer waters scatter by about 6 kJ/mol, which here is a standard deviation of about 1.4 in the value.", "log₁₀ K of binding": {"ωB97M-V": 5.4, "PBE0-D3(BJ)": 7.4, "r²SCAN-D4": 8.4, "CCSD(T)": 10.1}, "agreement": "The 4 methods agree in sign, and span 4.7, or 87% of ωB97M-V's value. They share the structures and the model of the water, whose errors aren't in that spread."}, {"model": "with no outer waters", "equation": "[Cu(H₂O)₄]⁺ + C₂H₂N₃⁻ ⇌ [Cu(C₂H₃N₃)(OH)] + 3 H₂O", "known_error": "Against 553 binding constants that were measured, or follow from measured constants, ωB97M-V's values with no outer waters were 9.3 powers of ten off on average (185% of their mean size), with a mean error of +9.3. The other methods' average misses were: PBE0-D3(BJ) 10.0, r²SCAN-D4 10.1, LC-ωPBE-D3(BJ) 10.4, CCSD(T) 9.1 (on 188). Between like-charged cases that differ only in the ion or the ligand, the 2741 changes were off by 121% of their measured mean size, and 93% of the 1754 of a power of ten or more had the right sign. Within one oxidation state, the 2708 changes were off by 120% of their measured mean size, and 93% of the 1736 of a power of ten or more had the right sign. The check of ωB97M-V, whose marks were 2 powers of ten, 50% and 85%, was missed. For the 270 with a ligand that we class, like this one, as binding by one donor, the mean error was +6.9, with a standard deviation of 5.1. For the 47 with this case's charges, the mean error was +7.4, with a standard deviation of 4.2. For the 5 with this ion, the mean error was +1.9, with a standard deviation of 2.8. Too few have this ligand to give an error for those.", "log₁₀ K of binding": {"ωB97M-V": 12.5, "PBE0-D3(BJ)": 14.7, "r²SCAN-D4": 15.9, "LC-ωPBE-D3(BJ)": 16.4, "CCSD(T)": 17.2}, "agreement": "The 5 methods agree in sign, and span 4.7, or 38% of ωB97M-V's value. They share the structures and the model of the water, whose errors aren't in that spread.", "in_another_continuum": {"ωB97M-V in C-PCM": 11.7}}], "free_energy's_parts_kJ_per_mol": {"ωB97M-V energy in a vacuum": -402.6, "ωB97M-V SMD solvation": 355.6, "B3LYP-D4 nuclear motion, with spin and symmetry": -24.5, "total with no outer waters": -71.5, "ωB97M-V change to the model with outer waters": 40.8, "total with 12 outer waters": -30.7}, "species": [{"species": "[Cu(H₂O)₄]⁺", "spin": "singlet", "coordination_number": 4, "shape": "tetrahedral", "bonds_to_the_centre": [{"donor": "H₂O", "B3LYP-D4_lengths_Å": [2.13, 2.135, 2.158, 2.171], "ωB97M-V_bond_orders": [0.12, 0.11, 0.1, 0.1]}], "ωB97M-V_charges_e": {"Cu": 0.76, "H₂O, on average": 0.06}, "most_positive_proton": {"on": "O", "ωB97M-V_charge_e": 0.43, "B3LYP-D4_bond_length_Å": 0.97}, "ωB97M-V_levels_eV": {"highest filled": -8.526, "lowest empty": 0.333}, "ωB97M-V_dipole_D": 4.19, "ωB97M-V_SMD_solvation_energy_kJ_per_mol": -285.2, "CCSD_T1_diagnostic": 0.0129, "B3LYP-D4_zero_point_energy_kJ_per_mol": 247.7, "B3LYP-D4_symmetric_stretch_of_the_bonds_to_the_centre_cm⁻¹": 277, "symmetry_number": 12, "searched": {"relaxations by the learned potential": 264, "constitutions ranked by DFT": 9, "forms that DFT began to relax": 6}, "other_forms": [{"form": "[Cu(H₂O)₃]⁺", "spin": "singlet", "shape": "T-shaped", "donors": {"H₂O": 3}, "free_energy_above_it_with_no_outer_waters_kJ_per_mol": {"ωB97M-V": -3.2, "PBE0-D3(BJ)": -3.8, "r²SCAN-D4": -4.4, "LC-ωPBE-D3(BJ)": -6.5}}, {"form": "[Cu(H₂O)₂]⁺", "spin": "singlet", "shape": "linear", "donors": {"H₂O": 2}, "free_energy_above_it_with_no_outer_waters_kJ_per_mol": {"ωB97M-V": -0.9, "PBE0-D3(BJ)": -2.3, "r²SCAN-D4": 0.8, "LC-ωPBE-D3(BJ)": -6.2}}], "forms_compared_with_outer_waters": {"about": "Each is from its own search, and as DFT left it. Their free energies are by ωB97M-V and the learned potential's vibrations, and are unsure by about 10 kJ/mol. ", "forms": [{"form": "[Cu(H₂O)₄]⁺", "spin": "singlet", "shape": "tetrahedral", "donors": {"H₂O": 4}, "free_energy_kJ_per_mol": 0}, {"form": "[Cu(H₂O)₃]⁺", "spin": "singlet", "shape": "trigonal planar", "donors": {"H₂O": 3}, "free_energy_kJ_per_mol": 6}]}, "its_clusters_with_outer_waters": [{"hydrogen_bonds_given_to_the_outer_waters": 8, "hydrogen_bonds_taken_from_them": 4, "ωB97M-V_charge_on_them_e": 0.31, "B3LYP-D4_bonds_to_the_centre_Å": {"H₂O": [2.062, 2.175, 2.176, 2.201]}, "ωB97M-V_chemical_potential_less_that_with_no_outer_waters_kJ_per_mol": -1.8}, {"hydrogen_bonds_given_to_the_outer_waters": 8, "hydrogen_bonds_taken_from_them": 4, "ωB97M-V_charge_on_them_e": 0.32, "B3LYP-D4_bonds_to_the_centre_Å": {"H₂O": [2.064, 2.183, 2.183, 2.208]}, "ωB97M-V_chemical_potential_less_that_with_no_outer_waters_kJ_per_mol": -3.8}]}, {"species": "C₂H₂N₃⁻", "spin": "singlet", "ωB97M-V_most_negative_donor's_charge_e": -0.59, "ωB97M-V_levels_eV": {"highest filled": -8.718, "lowest empty": 1.542}, "ωB97M-V_dipole_D": 2.23, "ωB97M-V_SMD_solvation_energy_kJ_per_mol": -270.0, "CCSD_T1_diagnostic": 0.0133, "B3LYP-D4_zero_point_energy_kJ_per_mol": 122.0, "symmetry_number": 2, "searched": {"relaxations by the learned potential": 132, "constitutions ranked by DFT": 1, "forms that DFT began to relax": 1}, "its_clusters_with_outer_waters": [{"hydrogen_bonds_given_to_the_outer_waters": 0, "hydrogen_bonds_taken_from_them": 5, "ωB97M-V_charge_on_them_e": -0.41, "ωB97M-V_chemical_potential_less_that_with_no_outer_waters_kJ_per_mol": -3.3}, {"hydrogen_bonds_given_to_the_outer_waters": 0, "hydrogen_bonds_taken_from_them": 5, "ωB97M-V_charge_on_them_e": -0.39, "ωB97M-V_chemical_potential_less_that_with_no_outer_waters_kJ_per_mol": -5.6}, {"hydrogen_bonds_given_to_the_outer_waters": 0, "hydrogen_bonds_taken_from_them": 5, "ωB97M-V_charge_on_them_e": -0.4, "ωB97M-V_chemical_potential_less_that_with_no_outer_waters_kJ_per_mol": -9.1}]}, {"species": "[Cu(C₂H₃N₃)(OH)]", "spin": "singlet", "coordination_number": 2, "shape": "linear", "opposite_each_other": ["OH and ring N (like atom 3) of C₂H₃N₃"], "bonds_to_the_centre": [{"donor": "ring N (like atom 3) of C₂H₃N₃", "B3LYP-D4_lengths_Å": [1.892], "ωB97M-V_bond_orders": [0.27]}, {"donor": "OH", "B3LYP-D4_lengths_Å": [1.842], "ωB97M-V_bond_orders": [0.3]}], "ωB97M-V_charges_e": {"Cu": 0.68, "C₂H₃N₃": 0.14, "OH": -0.82}, "the_ligands'_movable_protons_are_on": {"ring N (like atom 1)": 1}, "most_positive_proton": {"on": "N", "ωB97M-V_charge_e": 0.39, "B3LYP-D4_bond_length_Å": 1.021}, "ωB97M-V_levels_eV": {"highest filled": -8.949, "lowest empty": 0.84}, "ωB97M-V_dipole_D": 11.08, "ωB97M-V_SMD_solvation_energy_kJ_per_mol": -107.2, "CCSD_T1_diagnostic": 0.019, "B3LYP-D4_zero_point_energy_kJ_per_mol": 194.3, "symmetry_number": 1, "searched": {"relaxations by the learned potential": 528, "constitutions ranked by DFT": 40, "forms that DFT began to relax": 12}, "other_forms": [{"form": "[Cu(C₂H₂N₃)(H₂O)]", "spin": "singlet", "shape": "linear", "donors": {"ring N (like atom 1) of C₂H₂N₃": 1, "H₂O": 1}, "free_energy_above_it_with_no_outer_waters_kJ_per_mol": {"ωB97M-V": -3.1, "PBE0-D3(BJ)": 0.3, "r²SCAN-D4": 5.9, "LC-ωPBE-D3(BJ)": 5.5}}, {"form": "[Cu(C₂H₃N₃)(OH)]", "spin": "singlet", "shape": "linear", "donors": {"ring N (like atom 1) of C₂H₃N₃": 1, "OH": 1}, "the_ligands'_movable_protons_are_on": {"ring N (like atom 3)": 1}, "free_energy_above_it_with_no_outer_waters_kJ_per_mol": {"ωB97M-V": 5.2, "PBE0-D3(BJ)": 5.8, "r²SCAN-D4": 4.1, "LC-ωPBE-D3(BJ)": 6.0}}], "B3LYP-D4_harmonic_wavenumbers_cm⁻¹": "37 83 95 199 223 273 551 645 667 682 693 896 906 984 1027 1083 1164 1196 1288 1325 1423 1514 1574 3281 3289 3581 3800", "B3LYP-D4_atoms_Å": "Cu 0.000 0.000 0.000; C -2.346 -1.730 0.368; N -1.820 -0.476 0.196; C -2.884 0.332 0.196; N -3.976 -0.416 0.361; N -3.659 -1.724 0.472; H -1.744 -2.636 0.414; H -2.888 1.415 0.084; O 1.780 0.463 -0.107; H -4.946 -0.102 0.406; H 2.060 0.496 -1.033", "forms_compared_with_outer_waters": {"about": "Each is from its own search, and as DFT left it. Their free energies are by ωB97M-V and the learned potential's vibrations, and are unsure by about 10 kJ/mol. ", "forms": [{"form": "[Cu(C₂H₃N₃)(OH)]", "spin": "singlet", "shape": "linear", "donors": {"ring N (like atom 3) of C₂H₃N₃": 1, "OH": 1}, "the_ligands'_movable_protons_are_on": {"ring N (like atom 1)": 1}, "free_energy_kJ_per_mol": 0}, {"form": "[Cu(C₂H₂N₃)(H₂O)₂]", "spin": "singlet", "shape": "T-shaped", "donors": {"ring N (like atom 1) of C₂H₂N₃": 1, "H₂O": 2}, "free_energy_kJ_per_mol": 2}, {"form": "[Cu(C₂H₂N₃)(H₂O)]", "spin": "singlet", "shape": "linear", "donors": {"ring N (like atom 1) of C₂H₂N₃": 1, "H₂O": 1}, "free_energy_kJ_per_mol": 3}]}, "its_clusters_with_outer_waters": [{"hydrogen_bonds_given_to_the_outer_waters": 2, "hydrogen_bonds_taken_from_them": 3, "ωB97M-V_charge_on_them_e": -0.17, "B3LYP-D4_bonds_to_the_centre_Å": {"ring N (like atom 3) of C₂H₃N₃": [1.888], "OH": [1.848]}, "ωB97M-V_chemical_potential_less_that_with_no_outer_waters_kJ_per_mol": 4.9}], "the_first_cluster's_B3LYP-D4_atoms_Å": "Cu 0.000 0.000 0.000; C -2.781 -0.491 -0.815; N -1.879 -0.127 0.144; C -2.629 0.117 1.228; N -3.906 -0.092 0.921; N -4.020 -0.477 -0.368; H -2.511 -0.761 -1.834; H -2.272 0.434 2.205; O 1.843 0.127 -0.041; H -4.757 0.007 1.536; H 2.231 0.279 -0.925; O 0.387 1.416 3.002; H 1.081 1.865 2.468; H 0.229 2.006 3.755; O 5.546 -0.146 1.325; H 4.769 -0.748 1.253; H 5.360 0.579 0.691; O 3.432 0.754 -2.369; H 3.961 1.292 -1.735; H 3.036 1.399 -2.973; O 4.772 2.054 -0.323; H 4.037 2.322 0.280; H 5.334 2.837 -0.426; O 3.177 -1.609 1.331; H 3.065 -2.499 0.966; H 2.637 -0.987 0.735; O -6.168 0.184 2.432; H -6.924 -0.003 1.814; H -6.237 -0.486 3.129; O -8.127 -0.253 0.596; H -8.710 -0.996 0.816; H -7.607 -0.554 -0.197; O -6.574 -0.952 -1.515; H -6.632 -1.914 -1.711; H -5.666 -0.814 -1.152; O 2.124 -0.706 3.760; H 2.411 -1.125 2.917; H 1.446 -0.044 3.500; O -6.825 -3.679 -2.094; H -6.611 -4.236 -1.328; H -6.201 -3.967 -2.780; O 2.602 2.207 1.418; H 2.323 1.402 0.882; H 3.174 1.862 2.143; O 4.228 1.145 3.460; H 3.548 0.474 3.698; H 4.804 0.683 2.809"}], "run_times": ["a search by a learned potential (OrbMol-v2, with a cheap continuum), with single points by B3LYP-D4 in C-PCM water in PySCF, 4 runs (3 to 16 atoms): 18 to 196 s each on 8 vCPUs (AMD EPYC).", "relaxation of the likeliest forms by B3LYP-D4 in C-PCM water, in PySCF, 3 runs (3 to 13 atoms): 17 to 305 s each on 4 vCPUs (AMD EPYC).", "a search by a learned potential (OrbMol-v2, with a cheap continuum), with single points and forces by B3LYP-D4 in C-PCM water in PySCF, 3 runs (13 to 17 atoms): 83 to 382 s each on 8 vCPUs (AMD EPYC).", "vibrations by B3LYP-D4 in C-PCM water, in PySCF, 8 runs (3 to 13 atoms): 5 to 265 s each on 4 vCPUs (AMD EPYC).", "def2-TZVPD single points in PySCF, in four functionals in SMD water, and in ωB97M-V also in C-PCM and a vacuum, 8 runs (3 to 13 atoms): 11 to 311 s each on 4 vCPUs (AMD EPYC).", "a search of outer waters by a learned potential (OrbMol-v2, with a cheap continuum), 10 runs (43 to 50 atoms): 525 to 1,168 s each on 32 vCPUs (AMD EPYC, Intel Xeon).", "relaxation with outer waters by B3LYP-D4 in C-PCM water, in PySCF, 10 runs (43 to 50 atoms): 387 to 1,351 s each on 16 vCPUs (AMD EPYC, Intel Xeon).", "def2-TZVPD single points in PySCF, in three functionals in SMD water, 10 runs (43 to 50 atoms): 516 to 1,194 s each on 16 vCPUs (AMD EPYC, Intel Xeon).", "vibrations with outer waters by B3LYP-D4 in C-PCM water, in PySCF, 9 runs (43 to 49 atoms): 1,022 to 1,382 s each on 32 vCPUs (AMD EPYC).", "relaxation of the likeliest forms by B3LYP-D4 in C-PCM water, in PySCF, 3 runs (11 to 17 atoms): 53 to 303 s each on 8 vCPUs (AMD EPYC).", "a search for forms with more bound waters by a learned potential (OrbMol-v2, with a cheap continuum), with single points by B3LYP-D4 in C-PCM water in PySCF (17 atoms): 78 s on 8 vCPUs (Intel Xeon)."]}